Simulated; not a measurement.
{"formula": "Na2Sr3CeO6", "space_group": "C2/m", "property": "band gap", "method": {"name": "HSE06, without phonons or spin–orbit coupling, but for the values that name the coupling", "program": "dft", "known_error": "In our three tests on gaps that end in an empty f level, HSE06 without spin–orbit coupling lay 0 to 1.1 eV above the measured optical gap."}, "notes": ["Coordinates of k are in the reciprocal axes of the conventional cell."], "values": {"band_gap_eV": 4.21, "gap_type": "indirect, but nearly direct", "valence_top_at": "zone-boundary point k = (0.5, 0.5, −0.5)", "conduction_bottom_at": "zone-boundary point k = (0, 1, 0.5)", "least_direct_gap_eV": 4.23, "least_direct_gap_at": "zone-boundary point k = (0.5, 0.5, −0.5)", "band_gap_with_spin_orbit_eV": 4.11}, "structure": {"cell": {"a": 6.152, "b": 10.628, "c": 6.085, "beta": 109.36}, "sites": [["Na", "4g", 0, 0.1654, 0], ["Sr", "2c", 0, 0, 0.5], ["Sr", "4h", 0, 0.3259, 0.5], ["Ce", "2b", 0, 0.5, 0], ["O", "4i", 0.2822, 0, 0.2408], ["O", "8j", 0.232, 0.3488, 0.2409]], "relaxed_in": "r²SCAN", "starting_structure": "a calculated one from the Alexandria database"}, "ground_state": {"method": "r²SCAN", "program": "dft", "energy_above_hull_meV_per_atom": 24, "band_gap_eV": 2.57, "magnetic_order": "none"}, "notes_on_the_results": {"notes": ["The gap with spin–orbit coupling is HSE06's, less the 0.10 eV that the coupling takes from the gap in r²SCAN on this structure."]}, "run_times": {"this_property": ["HSE06 single point with band energies (12 atoms, 60 k-points, bands at 4 k-points): 2.0 min on 16 vCPUs (Intel Xeon).", "r²SCAN+SOC single point with band energies (12 atoms, 60 k-points, with a search for the band edges over many further k-points): 18 s on 16 vCPUs (AMD EPYC).", "Together these used 36 vCPU-minutes.", "Of these, the runs added for a study of the band edges with spin–orbit coupling (methods run: r²SCAN+SOC) used 4.8 vCPU-minutes.", "A calculation may also rest on runs that weren't added for it."]}}